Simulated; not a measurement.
{"formula": "C16H16O7", "space_group": "Fdd2", "property": "relaxed structure and formation energy", "method": {"name": "r²SCAN+rVV10", "program": "dft", "known_error": "On molecular and organic crystals with hydrogen in our tests, none with a Hubbard U, it put 14 formation energies 0.1 eV per atom below their measured enthalpies, and made volumes 5% too small, on average. Its competing phases and elements may have used any of our builds. Put on one zero, their energies agreed within 0.13 meV per atom in nine of ten, but about one magnetic run in fifty ended in another state."}, "notes": ["The hull is built from a list of measured and predicted phases of these elements, in the same method. Most of those were relaxed by a learned potential and then loosely by DFT, which in a few left the potential's cell as it was.", "The formation energy leaves out zero-point energy, which matters with so much hydrogen.", "The cohesive energy is relative to free atoms, and not to free molecules.", "An organic compound can lie far above the hull and still keep, since its bonds change only over high barriers.", "The groups are judged by their atoms' distances, and leave out bonds to metals.", "A label such as C1 counts that element's sites, in the structure's order.", "The formation energy is relative to graphite, H₂ molecules and O₂ molecules.", "Our list of phases has no other structure of this formula, so none was compared.", "In a crystal of molecules, the gap in r²SCAN+rVV10 was typically 35 to 45% narrower than by G₀W₀ in our tests."], "values": {"formation_energy_eV_per_atom": -0.306, "energy_above_hull_meV_per_atom": 285, "cohesive_energy_eV_per_atom": 4.94, "band_gap_eV": 4.77, "gap_is_direct": true, "least_direct_gap_eV": 4.77, "density_g_per_cm3": 1.59, "volume_Å3_per_atom": 8.6, "magnetic_order": "none", "covalent_groups_of_non_metals_per_formula_unit": {"C16H16O7": 1}, "dimensions_of_bonding": 0, "is_polar": true, "nearest_neighbours_Å": {"C–H": 1.08, "C–O": 1.37}, "neighbours": {"C1, C3 and C4": "1 H at 1.09 Å, 2 O at 1.41 to 1.44 Å and 1 C at 1.52 to 1.54 Å", "C2": "1 H at 1.08 Å, 1 C at 1.33 Å and 1 O at 1.37 Å (C–C–O 114°)", "C5, C6 and C8": "1 H at 1.09 Å and 3 C at 1.50 to 1.54 Å", "C7": "1 H at 1.08 Å and 2 C at 1.33 and 1.50 Å (C–C–C 109°)", "H1, H2, H3, H4, H5, H6, H7 and H8": "1 C at 1.08 to 1.09 Å", "O1, O2, O3 and O4": "2 C at 1.37 to 1.44 Å (107 to 111° apart)"}, "lowest_mixture_of_other_formulas": [{"formula": "H2O", "space_group": "R-3", "share_of_atoms": 0.538, "formation_energy_eV_per_atom": -1.067, "structure_is_from": "the Materials Project"}, {"formula": "C", "share_of_atoms": 0.397}, {"formula": "CH4", "space_group": "I-43m", "share_of_atoms": 0.064, "formation_energy_eV_per_atom": -0.258, "structure_is_from": "the Materials Project"}], "energy_above_that_mixture_meV_per_atom": 285}, "structure": {"cell": {"a": 5.751, "b": 41.629, "c": 11.213}, "sites": [["C", "16b", 0.0246, 0.1917, 0.001], ["C", "16b", 0.0532, 0.1401, 0.75], ["C", "16b", 0.0497, 0.2555, 0.5554], ["C", "16b", 0.0575, 0.4382, 0.0597], ["C", "16b", 0.073, 0.3086, 0.2931], ["C", "16b", 0.0933, 0.0459, 0.1631], ["C", "16b", 0.1104, 0.0927, 0.0151], ["C", "16b", 0.1145, 0.0091, 0.1772], ["H", "16b", 0.0526, 0.0444, 0.5145], ["H", "16b", 0.0103, 0.2494, 0.3634], ["H", "16b", 0.0106, 0.3312, 0.5448], ["H", "16b", 0.0778, 0.1152, 0.7265], ["H", "16b", 0.0662, 0.3988, 0.506], ["H", "16b", 0.0756, 0.2637, 0.071], ["H", "16b", 0.0814, 0.4458, 0.6859], ["H", "16b", 0.1211, 0.2923, 0.2209], ["O", "8a", 0, 0, 0.3771], ["O", "16b", -0.0059, 0.4072, 0.0141], ["O", "16b", 0.0132, 0.4395, 0.1839], ["O", "16b", 0.0533, 0.2151, 0.0904]], "relaxed_in": "r²SCAN+rVV10", "before_relaxation": {"source": "a measured one from the Crystallography Open Database", "space_group": "Fdd2", "cell": {"a": 5.814, "b": 42.329, "c": 11.242}, "sites": [["C", "16b", 0.0211, 0.1926, 0], ["C", "16b", 0.044, 0.1414, 0.7536], ["C", "16b", 0.0536, 0.2553, 0.5546], ["C", "16b", 0.0696, 0.4381, 0.0607], ["C", "16b", 0.0774, 0.3084, 0.2937], ["C", "16b", 0.0902, 0.0454, 0.1631], ["C", "16b", 0.1059, 0.0922, 0.018], ["C", "16b", 0.113, 0.009, 0.1754], ["H", "16b", 0.0141, 0.0446, 0.5179], ["H", "16b", 0.0247, 0.2501, 0.3671], ["H", "16b", 0.0263, 0.3281, 0.5357], ["H", "16b", 0.0405, 0.1194, 0.7363], ["H", "16b", 0.0467, 0.3999, 0.5132], ["H", "16b", 0.0567, 0.2628, 0.0616], ["H", "16b", 0.0676, 0.4471, 0.6838], ["H", "16b", 0.116, 0.294, 0.2261], ["O", "8a", 0, 0, 0.3745], ["O", "16b", 0.003, 0.4077, 0.0149], ["O", "16b", 0.0213, 0.4394, 0.1855], ["O", "16b", 0.0518, 0.216, 0.0892]]}}, "measured": ["Measured at 100 K: a = 5.814 Å, b = 42.329 Å and c = 11.242 Å (Schneider et al., Organic letters, 2009; COD 1503929). The relaxed volume is 3.0% smaller. In the measured cell, the relaxed fractional coordinates put every atom but H within 0.09 Å of its measured place, and every H within 0.30 Å. A measured place of H is often rough, above all where it was found with X-rays, which hardly see H and put it too near the atom that it is bonded to."], "notes_on_the_results": {"notes": ["DFT reaches this structure both by itself and after a learned potential has taken the relaxation's first steps. No distortion of lower symmetry was looked for, except any that an order of spins or orbitals brings, so the crystal may be unstable against one.", "The strongest bonds, judged by their lengths, form separate C₁₆H₁₆O₇ groups, and the shortest contact between those is H–H at 2.08 Å. Between atoms other than H it is C–O at 3.28 Å.", "No moments survive from a start with parallel spins.", "The band gap is direct, at Γ."]}, "run_times": {"relaxation_and_ground_state": ["The learned potential PET-MAD, first guess at the structure, which DFT may not use (78 atoms): 52 s on 4 vCPUs (AMD EPYC).", "r²SCAN+rVV10 single point, 2 runs (78 atoms, 15 k-points, spin-polarised): 21 to 31 s each on 16 vCPUs (Intel Xeon).", "r²SCAN+rVV10 relaxation, 4 runs (78 atoms): from 20 s (15 k-points, 5 steps) to 56 s (80 k-points, 2 steps) on 16 vCPUs, summing to 2.4 min.", "r²SCAN+rVV10 single point with band energies, 2 runs (78 atoms, 15 k-points): 16 s (bands at 4 k-points) and 46 s (bands at 32 k-points) on 16 vCPUs (Intel Xeon).", "Together these used 73 vCPU-minutes."]}}